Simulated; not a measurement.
{"formula": "BiSI", "space_group": "Pnma", "property": "electronic permittivity and Born charges", "method": {"name": "HSE06 perturbation theory, with the ions held, on the structure from r²SCAN+rVV10", "program": "dft", "known_error": "In our tests of HSE06 on 19 crystals without moments, the electronic permittivity was typically 2% from the measured one, and at worst 35% too low."}, "notes": ["The indices and the reflectance, at normal incidence, hold well below the gap and above the vibrations, and the polarisability is by Clausius and Mossotti's relation. A single permittivity is a mean over directions, and the single index and the reflectance follow from the mean electronic permittivity. The principal indices are listed lowest first, and the birefringence is their spread.", "Tensors have x along a and y in the plane of a and b, and a Born tensor is that of the atom at its site's listed position, with a row for each direction of the field.", "The structure's stability wasn't tested in HSE06.", "The values leave out spin–orbit coupling.", "The remaining notes are on the crystal's structure and ground state.", "Without spin–orbit coupling, the gap in r²SCAN+rVV10 of a compound of Pb, Bi or Po can be far wider than the real one, as it is in PbTe and Bi₂Te₃.", "With spin–orbit coupling a gap in r²SCAN+rVV10 is usually too narrow, so it needn't be nearer the real one than the gap without."], "caution": "The crystal's structure or ground state is in some doubt; see the notes after the results.", "structure": {"cell": {"a": 8.578, "b": 4.174, "c": 10.357}, "sites": [["Bi", "4c", 0.1298, 0.25, 0.1232], ["S", "4c", 0.3409, 0.25, 0.4521], ["I", "4c", 0.5094, 0.25, 0.8287]], "relaxed_in": "r²SCAN+rVV10", "starting_structure": "a measured one from the Crystallography Open Database"}, "values": {"electronic_permittivity": 8.35, "refractive_index": 2.89, "principal_refractive_indices": [2.582, 2.834, 3.219], "birefringence": 0.638, "reflectance_below_the_gap": 0.236, "electronic_polarisability_Å3_per_formula_unit": 15.7, "electronic_permittivity_tensor": [[6.66, 0, 0], [0, 10.4, 0], [0, 0, 8.03]], "born_charges_e": [{"site": "Bi", "mean": 4.46, "tensor": [[2.83, 0, 0.03], [0, 6.55, 0], [1.06, 0, 4.01]]}, {"site": "S", "mean": -2.36, "tensor": [[-1.37, 0, 0.05], [0, -3.68, 0], [0.93, 0, -2.02]]}, {"site": "I", "mean": -2.11, "tensor": [[-1.46, 0, -0.68], [0, -2.87, 0], [-1.05, 0, -1.99]]}]}, "ground_state": {"method": "r²SCAN+rVV10", "program": "dft", "energy_above_hull_meV_per_atom": 0, "magnetic_order": "none"}, "notes_on_the_results": {"notes": ["The remaining notes are on the crystal's structure and ground state.", "Only estimates put some other structures of this formula higher, so one may still be lower. They rest partly on a stored DFT result in the DFT code's r²SCAN, shifted by a fit to the scale of the DFT code's r²SCAN+rVV10, and partly on a structure that a learned potential relaxed, and DFT didn't."]}, "run_times": {"this_property": ["HSE06 single point (12 atoms, 12 k-points): 14 s on 16 vCPUs (AMD EPYC).", "HSE06 DFPT permittivity and Born charges with their ground state (12 atoms, 12 k-points, further k-points of its own for the field's response): 5.6 min on 16 vCPUs (AMD EPYC).", "Together these used 93 vCPU-minutes."]}}